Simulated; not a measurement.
{"formula": "MoOCl2", "space_group": "Immm", "property": "relaxed structure and ground state", "method": {"name": "PBE+U (U = 4.38 eV on Mo)", "program": "dft", "in_general": "The crystal is relaxed with density functional theory in a plane-wave PAW code, using PBE+U, with spin. That is PBE, a GGA functional, with Dudarev's U of 2.4 eV on V, 2.8 eV on Cr, 3.9 eV on Mn, 3.5 eV on Fe, 3.32 eV on Co, 6.2 eV on Ni, 4.38 eV on Mo and 6.2 eV on W. DFT starts from a learned potential's guess (PET-MAD or PET-OMat) where that lies near the starting structure, and from the starting structure too where the guess goes far. A few collinear magnetic orders are tried wherever a moment survives, and the relaxation keeps the starting symmetry unless such an order, or an order of the orbitals, lowers it. All this is at 0 K, for perfectly ordered crystals, without zero-point energy, spin–orbit coupling or long-range dispersion forces. Each U acts on the metal's d orbitals, made orthogonal to its neighbours' orbitals. The values are those that Wang et al. use (2021, Sci. Rep. 11, 15496), but we refitted V's, Cr's and Fe's to measured enthalpies, since theirs act on other orbitals and are too strong on these. With a U the d electrons can settle in several states. So where a magnetic ion's electrons have a choice of orbitals, or a magnet has little or no gap, the DFT code searches for the lowest state within the cell. Where its orbitals have less symmetry than the crystal, the atoms are free to follow.", "caveats": ["The reference energies of O₂, F₂, Cl₂ and each metal with a U, and most values of U, were fitted to measured formation enthalpies, which may have included this crystal's."]}, "caution": "Some of these results are doubtful; see the notes after them.", "structure": {"cell": {"a": 3.629, "b": 3.83, "c": 13.925}, "sites": [["Mo", "2a", 0, 0, 0], ["O", "2d", 0.5, 0, 0.5], ["Cl", "4j", 0.5, 0, 0.1236]], "relaxed_in": "PBE+U (U = 4.38 eV on Mo)", "starting_structure": "a calculated one from the Open Quantum Materials Database", "before_relaxation": {"space_group": "C2/m", "cell": {"a": 13.663, "b": 3.795, "c": 6.541, "beta": 105.26}, "sites": [["Mo", "4i", 0, 0, 0.2125], ["O", "4i", 0.4999, 0, 0.2186], ["Cl", "4i", 0.1245, 0, 0.5682], ["Cl", "4i", 0.1484, 0, 0.0819]]}}, "values": {"volume_Å3_per_atom": 24.19, "density_g_per_cm3": 3.14, "formation_energy_eV_per_atom": -1.464, "band_gap_eV": 0.0, "magnetic_order": "antiferromagnetic", "net_spin_moment_μB_per_formula_unit": 0.0, "largest_atomic_spin_moment_μB": 1.16}, "notes_on_the_results": {"notes": ["Relaxed MoOCl₂: space group Immm, 4 atoms in the primitive cell, 24.19 Å³ per atom, 3.14 g/cm³", "The crystal began in space group C2/m with 8 atoms in the primitive cell, and ended within 0.03 Å of this higher symmetry.", "Neighbours: Mo has 2 O at 1.91 Å (180° apart) and 4 Cl at 2.50 Å [MoO₂Cl₄ octahedron, angles 87 to 93°]. O has 2 Mo at 1.91 Å (180° apart). Cl has 2 Mo at 2.50 Å (93° apart). The shortest Mo–Mo distance is 3.63 Å.", "The strongest bonds, judged by their lengths, form layers, and the shortest contact between those is Cl–Cl at 4.40 Å.", "Formation energy: −1.464 eV per atom, from Mo's fitted energy, O₂'s fitted energy and Cl₂'s fitted energy.", "Magnetism: antiferromagnetic, with no net moment. Spins are opposed in all of the Mo–Mo pairs at 3.63 Å and in none at 3.83 Å. The spins form alternating (1 0 −1) layers, 3.5 Å apart. The pairs that O bridges at over 140° are Mo–O–Mo at 3.83 Å (180°), all parallel. The moments within atomic spheres, whose radii are about 0.4 of each atom's shortest bond and so grow with it, are Mo ±1.16, O ±0.25 μB.", "This is the lowest state found from 27 collinear starts. On one structure close to the final one, rougher runs with fewer k-points give the states these energies in meV per Mo, by the share of Mo–Mo pairs that are opposed: this order (all at 3.62 Å, all at 3.69 Å, none at 3.83 Å and half at 7.41 Å), −11.1; all at 3.62 Å, none at 3.69 Å, none at 3.83 Å and 3/4 at 7.41 Å, −9.8; all at 3.62 Å, none at 3.69 Å, none at 3.83 Å and 1/4 at 7.41 Å, −9.8; none at 3.62 Å, all at 3.69 Å, none at 3.83 Å and 3/4 at 7.41 Å, 0.0; parallel, 0; all at 3.62 Å, none at 3.69 Å, all at 3.83 Å and half at 7.41 Å, +359. With each relaxed and with the full k-points, this state lies 7.6 meV per Mo below parallel spins. The list leaves out further states, from +0.1 up.", "Occupations of the d shells' natural orbitals, out of 1 for each spin, with U = 4.38 eV on Mo: Mo, majority 0.99, 0.79, 0.75, 0.38, 0.37 and minority 0.33, 0.30, 0.17 × 2, 0.07.", "These electrons may settle in several states, and this is the lowest that a search found in this cell.", "Band gap (PBE+U): none, so it is a metal. The density of states at the Fermi level, averaged over about 0.1 eV, is 0.11 per eV per atom."]}, "run_times": {"this_calculation": ["The learned potential PET-MAD, first guess at the structure, which DFT may not use (8 atoms): 11 s on 4 vCPUs (AMD EPYC).", "PBE+U single point, 28 runs: from 4 s (8 atoms, 36 k-points, spin-polarised, light settings) to 84 s (8 atoms, 72 k-points, spin-polarised) on 4 vCPUs (Intel Xeon), summing to 11 min.", "PBE+U single point, 8 runs (16 atoms, spin-polarised, light settings): from 6 s to 34 s (both of those: 48 k-points) on 16 vCPUs, summing to 95 s.", "PBE+U search for the lowest filling of the orbitals, 2 runs (8 atoms, spin-polarised, light settings): 3 s (15 k-points) and 2.4 min (16 k-points) on 4 vCPUs (Intel Xeon).", "PBE+U relaxation, stopped by an error (8 atoms, 240 k-points, spin-polarised, 30 steps): 2.5 min on 16 vCPUs (AMD EPYC).", "PBE+U relaxation, 9 runs (spin-polarised): from 16 s (16 atoms, 120 k-points, 2 steps) to 9.5 min (8 atoms, 560 k-points, 14 steps) on 16 vCPUs, summing to 20 min.", "PBE+U single point with band energies (8 atoms, 525 k-points, bands at 333 k-points, spin-polarised): 11 s on 16 vCPUs (AMD EPYC).", "Together these used 7.3 vCPU-hours."]}}